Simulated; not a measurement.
{"formula": "In4Sb3As", "space_group": "P-43m", "property": "plasma frequency and Fermi velocity", "method": {"name": "r²SCAN+rVV10", "program": "The DFT code and BoltzTraP2 26.3.1", "known_error": "In our tests on 28 metals, its plasma frequencies missed the measured ones by 13% in the median and were mostly too high, most of all in the magnets Fe and FeSn, at 1.7 and 2.6 times the measured."}, "caution": "Some of these results are doubtful; see the notes after them.", "structure": {"cell": {"a": 6.413}, "sites": [["In", "4e", 0.2413, 0.2413, 0.2413], ["Sb", "3c", 0, 0.5, 0.5], ["As", "1a", 0, 0, 0]], "relaxed_in": "r²SCAN+rVV10", "starting_structure": "an ordered model of a disordered alloy, made by putting other elements into a structure from the Materials Project or the Crystallography Open Database and relaxing it with the learned potential PET-OMat"}, "values": {"plasma_frequency_eV": null, "rms_fermi_velocity_1e5_m_per_s": null, "resistivity_times_mean_free_path_1e-16_ohm_m2": null}, "ground_state": {"method": "r²SCAN+rVV10", "program": "dft", "energy_above_hull_meV_per_atom": 15, "magnetic_order": "none"}, "notes_on_the_results": {"notes": ["BoltzTraP2 interpolated the bands from 10416 irreducible k-points. The sums over the Fermi surface are at 300 K, without spin–orbit coupling. The plasma frequency is Drude's, unscreened. All electrons are taken to have one mean free path λ, which isn't calculated. Correlations that make electrons heavier are left out. The figures below failed a check, so they are only a guide, and aren't given as values.", "The plasma frequency is 0.14 eV in all directions. The root-mean-square velocity is 6.21 × 10⁵ m/s.", "The resistivity times λ is 22000 × 10⁻¹⁶ Ω m² in all directions. A product of over 999 isn't given as a value, since it is only rough, and the k-mesh's noise can make it far too low.", "With under 0.02 states per eV and atom at the Fermi level the sums are unsure, since the k-meshes may miss or misjudge such small pockets of carriers. The valence and conduction bands overlap by next to nothing, if at all, so the number of carriers depends strongly on the temperature.", "These figures aren't quite converged: between the two densest k-meshes that were used, the plasma frequency differs by 4%.", "A plasma frequency under 0.2 eV may be mostly the k-mesh's noise.", "The remaining notes are on the crystal's structure and ground state.", "The ground state's bands, in r²SCAN+rVV10, touch or overlap only slightly, and that functional can close a real gap."]}, "run_times": {"this_property": ["r²SCAN+rVV10 single point with band energies, 2 runs (8 atoms, 256 k-points): 18 s (bands at 20 k-points) and 21 s (bands at 44 k-points) on 4 vCPUs (AMD EPYC).", "r²SCAN+rVV10 single point with band energies, 17 runs (8 atoms, 256 k-points): from 11 s (bands at 91 k-points) to 2.2 min (bands at 2,604 k-points) on 16 vCPUs, summing to 16 min.", "BoltzTraP2, band interpolation and Boltzmann transport, 6 runs (8 atoms, 4 bands): from 3 s (20 irreducible k-points) to 22 s (1,360 irreducible k-points) on 4 vCPUs (Intel Xeon), summing to 40 s.", "BoltzTraP2, band interpolation and Boltzmann transport, 2 runs (8 atoms, 4 bands): 2.8 min (3,795 irreducible k-points) and 18 min (10,416 irreducible k-points) on 32 vCPUs (Intel Xeon).", "Together these used 16 vCPU-hours."]}}